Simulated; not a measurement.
{"series": "Loss of OH from Hf(OH)ₙCp₄₋ₙ as a radical, in the gas", "what_changes": "the number of OH ligands, n", "about": "These values are gathered from the members' own records, and the series may have further members that aren't given here. A pair of members is compared in the methods that have both. The methods disagree on it if two put it in opposite orders, each by more than any stated margin, and it's otherwise too close to tell if one is within that margin. Signs are counted likewise. A percentage is null where the mean size is within the margin. Agreement between methods doesn't show that they're right.", "quantities": [{"quantity": "the reaction's enthalpy at 298 K, in kJ/mol", "methods_and_checks": ["Single points, in Gaussian bases, on PBE0-D3(BJ) structures, with shared vibrational and spin–orbit terms. CCSD(T) is in a triple-zeta basis, with MP2's correction to quadruple zeta. A member may never have been made. The check that follows covers only the members that are marked as within it. On 30 measured transition metals' bond enthalpies (nearly all to F, Cl or methyl, and none of them to Zr or Hf), ωB97M-V is off by a mean of 18 kJ/mol (4.8%), and passes the marks that were set beforehand."], "members": [{"member": "HfCp2(OH)2", "ωB97M-V": 469.7, "PBE0-D3(BJ)": 451.1, "r²SCAN-D4": 458.5, "ωB97M(2)": 471.4, "CCSD(T)": 473.8}, {"member": "HfCp(OH)3", "ωB97M-V": 514.8, "PBE0-D3(BJ)": 497.6, "r²SCAN-D4": 502.9, "ωB97M(2)": 514.8, "CCSD(T)": 517.6}, {"member": "Hf(OH)4", "ωB97M-V": 539.6, "PBE0-D3(BJ)": 521.2, "r²SCAN-D4": 524.1, "ωB97M(2)": 537.1, "CCSD(T)": 543.1}], "agreement": {"margin": 4.0, "all methods": {"on_each_member's_sign": {"agree": 3, "disagree": 0}, "on_each_pair's_order": {"agree": 3, "disagree": 0}}, "PBE0-D3(BJ) against ωB97M-V": {"on_each_member's_sign": {"agree": 3, "disagree": 0}, "on_each_pair's_order": {"agree": 3, "disagree": 0}, "mean_difference": -18.1, "mean_absolute_difference_as_percent_of_the_mean_size": 3.6, "mean_absolute_difference_in_changes_between_members_as_percent_of_their_mean_size": 2.0}, "r²SCAN-D4 against ωB97M-V": {"on_each_member's_sign": {"agree": 3, "disagree": 0}, "on_each_pair's_order": {"agree": 3, "disagree": 0}, "mean_difference": -12.9, "mean_absolute_difference_as_percent_of_the_mean_size": 2.5, "mean_absolute_difference_in_changes_between_members_as_percent_of_their_mean_size": 6.2}, "ωB97M(2) against ωB97M-V": {"on_each_member's_sign": {"agree": 3, "disagree": 0}, "on_each_pair's_order": {"agree": 3, "disagree": 0}, "mean_difference": -0.267, "mean_absolute_difference_as_percent_of_the_mean_size": 0.3, "mean_absolute_difference_in_changes_between_members_as_percent_of_their_mean_size": 6.0}, "CCSD(T) against ωB97M-V": {"on_each_member's_sign": {"agree": 3, "disagree": 0}, "on_each_pair's_order": {"agree": 3, "disagree": 0}, "mean_difference": 3.47, "mean_absolute_difference_as_percent_of_the_mean_size": 0.7, "mean_absolute_difference_in_changes_between_members_as_percent_of_their_mean_size": 1.9}}}, {"quantity": "the length of the bond that breaks, in Å", "methods_and_checks": ["Relaxed in PBE0-D3(BJ), in the DFT code. On 33 measured gas-phase bond lengths, PBE0-D3(BJ) is off by a mean of 0.009 Å (0.5%), and passes the marks that were set beforehand."], "members": [{"member": "HfCp2(OH)2", "PBE0-D3(BJ)": 1.981}, {"member": "HfCp(OH)3", "PBE0-D3(BJ)": 1.937}, {"member": "Hf(OH)4", "PBE0-D3(BJ)": 1.926}]}]}